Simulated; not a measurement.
{"material": "amorphous SiO₂/largely crystalline HfO₂ with an oxide layer of 50% Ba and 50% Ga", "family": "dipole layers between amorphous silica and largely crystalline hafnia", "design": {"dopant": "Ga", "codopant": "Ba", "share": 50}, "added_cations_1e14_per_cm2": {"Ba": 3.63, "Ga": 3.63}, "method": "Learned potentials made this structure. NEP89 quenched the two films, and PET-MAD relaxed them, and then, with every mass set to 25 u, melted the middle of the stack at 5000 K, held it at 3200 K for 4.5 ps, cooled it to 1400 K in 9 ps and then to 100 K, and relaxed it. r²SCAN at 500 eV (PAW, Γ point, dipole correction) then relaxed it for up to 12 steps, towards 0.12 eV/Å. Atoms tagged 0 stayed where the potentials put them, and those tagged 2 moved as one body. The undoped stacks' and crystalline oxides' values were calculated beforehand in the DFT code, with the same PAW files. A threshold shift is the vacuum step of a blank, which is the same stack with a layer of HfO₂, less this stack's.", "check_against_measurements": "This method missed its check: for six elements, differences between mean shifts were 0.32 V off, where 0.25 was allowed and predicting no change gives 0.44. That supports a large change's direction, and not its size. The other quantities are unchecked. No measured shift was compared for Ba. No measured shift was compared for Ga.", "limits": "There is no silicon channel, gate metal or fixed charge, and the layer was put at the interface by hand. The potentials have no explicit long-range electrostatics. PET-MAD's energies favour large dipoles more than r²SCAN's do, so it probably exaggerates differences between layers. The slab's free faces can set its gap. The melt's height is fixed by an assumed volume for each oxide, which the added thickness mostly repeats.", "note": "This is one small glass. Its step scatters from glass to glass by 0.6 to 1.2 V, depending on the layer, so only the mean of many is a prediction. A state's shares are as the DFT code divides it among the atoms, and another division would give other shares.", "zero_of_the_shifts": "The blank only adds HfO₂ to HfO₂, which should shift nothing, yet its vacuum step lies 0.26 ± 0.05 V from that of the stack with no layer, for an unknown cause. So the zero of these shifts is unsure by about that much, and those from the blank were mostly more negative than the measured ones.", "threshold_shift_of_all_cells_V": {"mean": -0.695, "standard_error": 0.082, "cells": 128, "mean_from_the_stack_with_no_layer": -0.43}, "r2SCAN": {"vacuum_step_hafnia_less_silica_eV": -0.784, "slab_gap_eV": 4.353, "highest_filled_state_shares": {"O": 0.95, "Si": 0.0, "Hf": 0.02, "Ga": 0.02, "Ba": 0.02}, "lowest_empty_state_shares": {"O": 0.61, "Si": 0.08, "Hf": 0.14, "Ga": 0.08, "Ba": 0.1}, "threshold_shift_V": -0.611, "largest_force_left_eV_per_angstrom": 0.075, "dopants": {"Ba": {"effective_coordination_number": 5.0, "oxygen_bond_angstrom": 2.726, "share_of_its_oxygens_on_Si": 0.62, "share_of_its_oxygens_on_Hf": 0.52}, "Ga": {"effective_coordination_number": 4.1, "oxygen_bond_angstrom": 1.857, "share_of_its_oxygens_on_Si": 0.27, "share_of_its_oxygens_on_Hf": 0.6}}, "Si_O_Si_bridges": 42, "oxygens_on_one_Si": 12, "O_O_bonds": 0}, "structure_from_the_learned_potentials": {"cell_angstrom": [10.5, 10.5, 29.0], "elements": "O O Si O Si O O O O O Si Si O O O O O O O Si O O Si O O O O O Si O O O O Si O Si O Si O O Si O O O Si O O O Si O Si Si Si Si Si O O O O O O O O O Si Si Si Si O Si O Si O O O Hf O O O O O O O Hf Hf O O O O O Hf Hf O O O O O O Hf Hf O O Hf O Hf O O Hf Hf O Hf Hf O O Hf O Hf O O Hf O O O O O O Hf O Hf O O Hf O O O Hf O Hf Hf O O Hf Hf O Ga O O O O Ba Ga O O Ba O O O O Ga Ba Ga Ba", "tags": "111011001000011111000100110010101011101010011011010000000011000001111111212212121112222111212211112111111221122112221222212122221122111211222112111111111111111111", "positions_angstrom": [[1.445, 3.399, 11.594], [10.308, 4.738, 9.528], [2.166, 0.499, 9.391], [2.556, 7.418, 8.634], [0.278, 2.164, 11.377], [7.932, 5.849, 16.588], [2.048, 0.667, 7.807], [3.734, 3.728, 5.874], [1.703, 9.502, 9.782], [0.396, 8.59, 7.59], [4.088, 7.032, 8.284], [5.14, 9.681, 6.755], [4.251, 5.845, 7.196], [10.461, 1.654, 12.848], [4.959, 0.219, 11.791], [8.034, 4.402, 12.505], [0.25, 7.34, 9.895], [0.154, 5.727, 12.036], [7.866, 5.01, 7.485], [4.957, 4.532, 6.558], [5.914, 10.472, 7.956], [8.182, 0.032, 9.338], [1.022, 4.642, 8.447], [4.654, 8.32, 7.494], [6.418, 1.702, 10.383], [6.205, 8.982, 10.071], [7.579, 8.41, 7.785], [7.849, 2.363, 8.224], [9.431, 5.203, 16.403], [9.134, 9.117, 5.713], [9.698, 4.037, 17.542], [1.551, 3.405, 7.536], [7.099, 4.231, 9.884], [1.189, 8.236, 8.938], [6.94, 9.23, 12.577], [10.087, 6.028, 10.561], [4.573, 7.983, 11.847], [7.139, 3.821, 8.304], [3.473, 5.395, 11.651], [9.204, 5.132, 5.342], [2.799, 4.048, 10.924], [6.347, 9.361, 5.679], [3.873, 10.435, 6.082], [2.355, 4.659, 9.464], [5.657, 9.22, 11.588], [7.524, 7.031, 5.598], [6.059, 5.827, 11.768], [1.118, 1.396, 10.206], [2.306, 0.413, 6.224], [3.741, 0.801, 9.654], [7.704, 5.474, 5.936], [7.001, 9.549, 8.78], [0.225, 5.644, 5.729], [2.143, 3.384, 5.994], [7.676, 8.526, 6.16], [5.615, 3.677, 7.775], [6.231, 4.824, 5.53], [2.024, 1.841, 5.49], [4.814, 6.564, 9.631], [9.178, 2.142, 10.655], [0.423, 7.21, 5.273], [0.58, 5.734, 7.323], [1.295, 9.807, 5.558], [1.266, 4.502, 5.165], [0.193, 8.676, 5.998], [4.663, 6.452, 11.239], [7.412, 5.137, 11.187], [7.961, 1.607, 9.688], [8.475, 6.267, 10.688], [4.923, 1.67, 15.606], [4.036, 2.906, 11.019], [4.795, 1.468, 10.696], [9.182, 6.904, 22.001], [0.232, 3.058, 19.964], [7.432, 9.657, 23.774], [5.684, 8.368, 23.395], [3.953, 5.503, 20.169], [2.186, 4.384, 21.811], [4.001, 8.257, 19.719], [3.936, 1.974, 23.833], [2.357, 5.499, 18.172], [5.094, 0.05, 15.353], [0.092, 6.375, 16.541], [9.188, 3.125, 23.399], [0.433, 0.54, 22.3], [5.69, 4.376, 21.814], [0.438, 1.974, 23.828], [5.977, 7.341, 14.478], [2.074, 0.236, 18.19], [7.402, 8.293, 19.954], [9.182, 8.369, 23.393], [9.152, 9.586, 19.656], [3.929, 9.658, 23.769], [7.433, 7.216, 23.821], [1.949, 2.676, 18.245], [3.871, 0.297, 20.128], [5.625, 5.627, 18.111], [9.236, 6.226, 18.836], [7.434, 5.785, 22.294], [7.271, 1.459, 18.077], [5.85, 8.208, 17.851], [2.134, 8.062, 18.027], [7.426, 6.917, 18.421], [0.503, 0.247, 20.25], [2.169, 9.402, 19.666], [3.931, 7.218, 23.82], [3.934, 4.414, 23.766], [2.21, 4.129, 19.674], [3.713, 1.484, 18.215], [0.429, 9.659, 23.765], [3.932, 5.787, 22.294], [5.559, 8.706, 15.882], [7.325, 5.54, 20.145], [7.438, 1.972, 23.836], [3.934, 0.54, 22.307], [0.435, 4.415, 23.762], [3.898, 6.917, 18.185], [5.688, 9.627, 21.816], [2.184, 6.907, 21.997], [5.688, 3.122, 23.401], [2.186, 1.654, 22.012], [9.394, 0.805, 18.381], [5.683, 6.9, 22.004], [7.562, 9.154, 15.345], [2.181, 9.63, 21.811], [9.186, 4.379, 21.811], [2.187, 3.126, 23.397], [5.687, 1.651, 22.019], [5.692, 9.457, 19.712], [7.397, 0.36, 20.036], [9.184, 1.655, 22.015], [7.435, 0.537, 22.308], [7.407, 3.184, 19.149], [5.564, 0.283, 18.198], [5.486, 2.51, 14.372], [2.183, 8.37, 23.39], [0.323, 8.326, 19.749], [5.654, 4.359, 19.701], [0.433, 5.789, 22.289], [7.438, 4.413, 23.769], [9.178, 9.63, 21.814], [9.195, 4.312, 19.578], [0.667, 6.74, 18.486], [0.434, 7.219, 23.816], [7.572, 8.022, 13.857], [5.615, 2.372, 16.998], [3.372, 1.792, 16.119], [9.635, 4.48, 14.926], [0.646, 5.495, 20.138], [1.287, 8.09, 15.028], [0.555, 1.546, 18.905], [8.009, 1.118, 16.26], [3.968, 7.443, 16.224], [5.801, 4.929, 15.29], [4.136, 3.019, 19.474], [9.125, 7.159, 13.814], [8.712, 8.743, 17.826], [0.019, 10.086, 15.561], [8.919, 9.942, 16.373], [7.646, 1.278, 13.491], [9.386, 5.413, 13.335], [0.776, 2.042, 15.374]]}, "structure_after_r2SCAN": {"cell_angstrom": [10.5, 10.5, 29.0], "elements": "O O Si O Si O O O O O Si Si O O O O O O O Si O O Si O O O O O Si O O O O Si O Si O Si O O Si O O O Si O O O Si O Si Si Si Si Si O O O O O O O O O Si Si Si Si O Si O Si O O O Hf O O O O O O O Hf Hf O O O O O Hf Hf O O O O O O Hf Hf O O Hf O Hf O O Hf Hf O Hf Hf O O Hf O Hf O O Hf O O O O O O Hf O Hf O O Hf O O O Hf O Hf Hf O O Hf Hf O Ga O O O O Ba Ga O O Ba O O O O Ga Ba Ga Ba", "tags": "111011001000011111000100110010101011101010011011010000000011000001111111212212121112222111212211112111111221122112221222212122221122111211222112111111111111111111", "positions_angstrom": [[1.441, 3.401, 11.56], [10.286, 4.72, 9.498], [2.158, 0.501, 9.389], [2.556, 7.418, 8.634], [0.262, 2.187, 11.332], [7.902, 5.924, 16.375], [2.048, 0.667, 7.807], [3.734, 3.728, 5.874], [1.699, 9.503, 9.788], [0.396, 8.59, 7.59], [4.088, 7.032, 8.284], [5.14, 9.681, 6.755], [4.251, 5.845, 7.196], [10.423, 1.679, 12.791], [4.932, 0.216, 11.761], [8.032, 4.403, 12.442], [0.242, 7.336, 9.872], [0.166, 5.714, 11.968], [7.866, 5.01, 7.485], [4.957, 4.532, 6.558], [5.914, 10.472, 7.956], [8.176, 0.029, 9.346], [1.022, 4.642, 8.447], [4.654, 8.32, 7.494], [6.407, 1.698, 10.369], [6.167, 8.966, 10.026], [7.579, 8.41, 7.785], [7.849, 2.363, 8.224], [9.396, 5.267, 16.235], [9.134, 9.117, 5.713], [9.65, 4.107, 17.37], [1.551, 3.405, 7.536], [7.069, 4.231, 9.873], [1.189, 8.236, 8.938], [6.944, 9.24, 12.477], [10.068, 6.022, 10.513], [4.546, 7.998, 11.791], [7.139, 3.821, 8.304], [3.456, 5.413, 11.649], [9.204, 5.132, 5.342], [2.793, 4.061, 10.914], [6.347, 9.361, 5.679], [3.873, 10.435, 6.082], [2.348, 4.682, 9.459], [5.636, 9.228, 11.541], [7.524, 7.031, 5.598], [6.052, 5.843, 11.749], [1.094, 1.407, 10.167], [2.306, 0.413, 6.224], [3.726, 0.815, 9.651], [7.704, 5.474, 5.936], [7.001, 9.549, 8.78], [0.225, 5.644, 5.729], [2.143, 3.384, 5.994], [7.676, 8.526, 6.16], [5.615, 3.677, 7.775], [6.231, 4.824, 5.53], [2.024, 1.841, 5.49], [4.816, 6.538, 9.616], [9.171, 2.173, 10.609], [0.423, 7.21, 5.273], [0.58, 5.734, 7.323], [1.295, 9.807, 5.558], [1.266, 4.502, 5.165], [0.193, 8.676, 5.998], [4.652, 6.458, 11.221], [7.396, 5.153, 11.154], [7.951, 1.607, 9.679], [8.459, 6.275, 10.632], [4.888, 1.756, 15.35], [4.034, 2.926, 11.0], [4.783, 1.481, 10.691], [9.119, 7.039, 21.757], [0.185, 3.187, 19.767], [7.369, 9.792, 23.531], [5.622, 8.503, 23.151], [3.891, 5.644, 19.923], [2.124, 4.519, 21.568], [3.943, 8.398, 19.476], [3.873, 2.109, 23.59], [2.291, 5.62, 17.932], [5.08, 0.144, 15.091], [0.042, 6.447, 16.341], [9.125, 3.261, 23.155], [0.371, 0.675, 22.057], [5.627, 4.511, 21.571], [0.375, 2.109, 23.584], [5.952, 7.363, 14.333], [2.025, 0.357, 17.94], [7.346, 8.421, 19.717], [9.12, 8.504, 23.15], [9.1, 9.705, 19.428], [3.866, 9.794, 23.525], [7.37, 7.352, 23.578], [1.879, 2.788, 18.015], [3.81, 0.439, 19.877], [5.561, 5.75, 17.859], [9.175, 6.322, 18.624], [7.371, 5.92, 22.051], [7.214, 1.589, 17.847], [5.79, 8.322, 17.614], [2.069, 8.182, 17.81], [7.377, 7.032, 18.184], [0.45, 0.381, 20.01], [2.111, 9.532, 19.422], [3.868, 7.354, 23.577], [3.871, 4.549, 23.523], [2.151, 4.257, 19.436], [3.661, 1.6, 17.983], [0.367, 9.795, 23.522], [3.869, 5.922, 22.051], [5.483, 8.79, 15.655], [7.248, 5.678, 19.907], [7.375, 2.107, 23.592], [3.872, 0.675, 22.063], [0.373, 4.55, 23.519], [3.825, 7.045, 17.953], [5.625, 9.762, 21.573], [2.122, 7.042, 21.753], [5.625, 3.258, 23.158], [2.124, 1.79, 21.769], [9.336, 0.919, 18.152], [5.621, 7.036, 21.761], [7.508, 9.205, 15.197], [2.118, 9.765, 21.567], [9.123, 4.514, 21.568], [2.124, 3.261, 23.153], [5.624, 1.786, 21.776], [5.639, 9.579, 19.47], [7.333, 0.492, 19.784], [9.122, 1.79, 21.771], [7.373, 0.673, 22.064], [7.333, 3.317, 18.909], [5.507, 0.401, 17.949], [5.452, 2.586, 14.109], [2.12, 8.506, 23.147], [0.263, 8.461, 19.53], [5.588, 4.502, 19.459], [0.37, 5.924, 22.046], [7.376, 4.548, 23.526], [9.115, 9.765, 21.571], [9.123, 4.425, 19.371], [0.597, 6.868, 18.273], [0.372, 7.354, 23.573], [7.564, 8.032, 13.758], [5.592, 2.485, 16.726], [3.345, 1.876, 15.88], [9.64, 4.493, 14.799], [0.595, 5.626, 19.906], [1.178, 8.135, 14.764], [0.481, 1.69, 18.693], [7.962, 1.202, 16.041], [3.876, 7.571, 15.992], [5.769, 4.96, 15.126], [4.077, 3.165, 19.195], [9.12, 7.185, 13.675], [8.7, 8.811, 17.615], [-0.056, 10.141, 15.333], [8.87, 10.024, 16.179], [7.645, 1.301, 13.371], [9.383, 5.429, 13.244], [0.721, 2.095, 15.283]]}, "run_times": ["melt and quench of 2 cells with the learned potential PET-MAD, 64 runs (162 atoms): 2,363 to 5,085 s each on 4 vCPUs (AMD EPYC, Intel Xeon).", "r²SCAN relaxation, 128 runs (162 atoms): 105 to 721 s each on 16 vCPUs (AMD EPYC, Intel Xeon).", "HSE06 single point, 4 runs (162 atoms): 420 to 1,134 s each on 16 vCPUs (AMD EPYC, Intel Xeon)."]}